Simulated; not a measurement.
{"material": "amorphous SiO₂/largely crystalline HfO₂ with an oxide layer of 50% Mg and 50% Nb, at 10.9×10¹⁴ cations/cm²", "family": "thinner and thicker dipole layers between amorphous silica and largely crystalline hafnia", "design": {"dopant": "Mg", "codopant": "Nb", "share": 50, "cations": 12}, "added_cations_1e14_per_cm2": {"Mg": 5.44, "Nb": 5.44}, "method": "Learned potentials made this structure. NEP89 quenched the two films, and PET-MAD relaxed them, and then, with every mass set to 25 u, melted the middle of the stack at 5000 K, held it at 3200 K for 4.5 ps, cooled it to 1400 K in 9 ps and then to 100 K, and relaxed it. r²SCAN at 500 eV (PAW, Γ point, dipole correction) then relaxed it for up to 12 steps, towards 0.12 eV/Å. Atoms tagged 0 stayed where the potentials put them, and those tagged 2 moved as one body. The undoped stacks' and crystalline oxides' values were calculated beforehand in the DFT code, with the same PAW files. A threshold shift is the vacuum step of a blank, which is the same stack with a layer of HfO₂, less this stack's. The blank's layer has as many cations as this one. What HSE06 adds to the blank is taken from a blank with eight. No cell was tested for whether bonds still join the silica to the hafnia.", "check_against_measurements": "At this dose the method failed its check. With La, Al and Y, mean shifts from the blank were 0.37 V off, where predicting no shift gives 0.29, though the three came out in the measured order. From the stack with no layer, which wasn't the check's zero, they were 0.20 V off. The measured values were interpolated or scaled from other doses, and the other elements and quantities are unchecked at this one. Measured with Mg alone, in other stacks: −0.2 V (Ritzenthaler et al., ICICDT 2015) and −0.5 V (Sato et al., VLSI Symposium 2008), both at unknown doses. No measured shift was compared for Nb.", "limits": "There is no silicon channel, gate metal or fixed charge, and the layer was put at the interface by hand. The potentials have no explicit long-range electrostatics. PET-MAD's energies favour large dipoles more than r²SCAN's do, so it probably exaggerates differences between layers. The slab's free faces can set its gap. The melt's height is fixed by an assumed volume for each oxide, which the added thickness mostly repeats.", "note": "This is one small glass. Its step scatters from glass to glass by 0.6 to 1.2 V, depending on the layer, so only the mean of many is a prediction. A state's shares are as the DFT code divides it among the atoms, and another division would give other shares.", "zero_of_the_shifts": "The blank only adds HfO₂ to HfO₂, which should shift nothing, yet its vacuum step lies 0.41 ± 0.05 V from that of the stack with no layer, for an unknown cause. So the zero of these shifts is unsure by about that much, and those from the blank were mostly more negative than the measured ones. This layer's mean shift is negative from the blank and positive from the stack with no layer, so the calculation doesn't show which way it moves a threshold.", "threshold_shift_of_all_cells_V": {"mean": -0.16, "standard_error": 0.075, "cells": 128, "mean_from_the_stack_with_no_layer": 0.25}, "r2SCAN": {"vacuum_step_hafnia_less_silica_eV": -0.719, "slab_gap_eV": 3.44, "highest_filled_state_shares": {"O": 0.94, "Si": 0.05, "Hf": 0.0, "Mg": 0.01, "Nb": 0.0}, "lowest_empty_state_shares": {"O": 0.3, "Si": 0.0, "Hf": 0.03, "Mg": 0.01, "Nb": 0.66}, "threshold_shift_V": -1.085, "largest_force_left_eV_per_angstrom": 0.353, "dopants": {"Mg": {"effective_coordination_number": 4.02, "oxygen_bond_angstrom": 1.993, "share_of_its_oxygens_on_Si": 0.45, "share_of_its_oxygens_on_Hf": 0.1}, "Nb": {"effective_coordination_number": 4.32, "oxygen_bond_angstrom": 1.897, "share_of_its_oxygens_on_Si": 0.08, "share_of_its_oxygens_on_Hf": 0.46}}, "Si_O_Si_bridges": 44, "oxygens_on_one_Si": 8, "O_O_bonds": 0}, "structure_from_the_learned_potentials": {"cell_angstrom": [10.5, 10.5, 30.0], "elements": "O O Si O O O O O O Si Si O Si Si Si O O O Si O O O Si O O O Si Si O O Si O O O Si O Si O O Si O O O O O Si O Si O Si Si O O Si Si Si O O O O O Si O O O O Si Si O O O O Hf Hf O Hf O O Hf O Hf O O Hf Hf O Hf O Hf O O O O O O Hf O O O O O Hf O Hf O O Hf Hf O O Hf O O O O O O O O O Hf O O O O Hf O O Hf Hf Hf O O Hf O Hf Hf O O O O O Hf O O O O O Mg O Nb O O Nb O Nb O O Mg O O O O Mg O O Nb Mg O Mg Mg O O O O Nb Nb", "tags": "100001000111110101000100000111101001000111011101100111001001000100101010111212121111222121222211111122111121212122212122121122121111222222221122111111111111111111111111111111111", "positions_angstrom": [[5.457, 4.267, 10.173], [2.27, 1.735, 8.357], [4.449, 5.534, 6.159], [8.019, 7.15, 5.167], [8.524, 3.012, 6.391], [0.588, 4.388, 10.357], [5.318, 6.712, 5.418], [0.569, 9.319, 8.607], [6.514, 10.289, 7.657], [2.887, 0.764, 9.492], [2.017, 7.758, 11.881], [5.788, 8.914, 9.736], [9.447, 1.178, 12.155], [1.605, 0.222, 12.063], [6.81, 8.898, 8.474], [8.847, 7.097, 12.019], [5.598, 1.404, 5.794], [8.368, 8.964, 9.123], [6.651, 0.181, 6.059], [6.735, 7.722, 7.364], [9.37, 0.597, 7.81], [0.448, 1.025, 12.825], [8.494, 4.187, 7.504], [1.124, 5.967, 8.282], [9.398, 8.479, 6.858], [2.342, 7.92, 7.136], [1.857, 1.486, 6.769], [9.663, 3.693, 10.169], [4.23, 0.954, 10.349], [1.726, 4.332, 13.04], [8.437, 5.583, 12.204], [7.057, 4.287, 8.204], [3.385, 2.799, 11.809], [2.818, 5.676, 6.065], [5.484, 4.293, 8.549], [10.23, 5.135, 16.06], [4.62, 2.615, 6.292], [8.17, 0.663, 5.622], [8.886, 5.684, 7.088], [5.125, 8.211, 11.055], [1.137, 7.102, 10.614], [6.859, 5.275, 12.451], [1.88, 10.378, 6.537], [1.106, 9.169, 11.98], [9.508, 2.302, 10.982], [1.446, 5.652, 9.88], [4.791, 5.529, 7.754], [2.944, 4.343, 12.058], [5.877, 8.833, 12.411], [1.972, 9.331, 7.77], [1.638, 6.504, 6.816], [8.63, 4.74, 10.805], [8.839, 10.305, 11.524], [5.56, 5.242, 11.495], [9.27, 1.555, 6.487], [6.573, 7.714, 5.745], [4.358, 5.014, 12.541], [0.367, 1.914, 6.21], [4.869, 4.063, 5.559], [5.604, 1.266, 12.579], [4.868, 2.918, 7.893], [9.285, 6.987, 6.205], [3.149, 9.836, 8.762], [3.059, 0.422, 12.797], [9.59, 3.572, 8.532], [6.321, 9.27, 5.272], [4.208, 1.439, 11.922], [9.541, 9.507, 8.114], [1.664, 0.732, 10.552], [3.066, 2.214, 5.972], [2.84, 5.179, 10.565], [0.346, 6.641, 5.814], [5.086, 4.561, 20.584], [8.531, 4.658, 20.658], [10.129, 0.619, 21.206], [3.108, 0.809, 23.296], [6.518, 0.59, 21.184], [8.357, 9.901, 22.817], [4.794, 9.488, 20.753], [6.606, 7.496, 24.831], [10.172, 2.04, 19.648], [8.375, 1.082, 19.359], [10.145, 5.833, 21.226], [6.43, 1.738, 19.462], [10.107, 6.057, 23.307], [3.103, 4.683, 24.781], [8.36, 3.392, 24.404], [1.107, 5.856, 18.902], [4.858, 8.644, 24.401], [6.682, 8.59, 20.991], [1.358, 7.173, 23.015], [4.856, 1.927, 23.01], [4.858, 7.175, 23.013], [3.105, 9.933, 24.764], [4.8, 7.968, 19.402], [8.394, 9.84, 20.698], [1.672, 2.976, 19.611], [10.075, 3.281, 21.206], [2.057, 8.892, 15.884], [9.987, 8.631, 20.749], [10.106, 7.495, 24.83], [3.107, 6.056, 23.307], [3.053, 0.518, 21.038], [1.175, 4.635, 20.678], [7.398, 4.954, 16.54], [6.886, 3.398, 20.498], [6.606, 6.059, 23.304], [3.024, 1.459, 19.278], [10.111, 2.242, 24.824], [3.011, 0.421, 17.516], [8.357, 8.647, 24.402], [8.399, 6.048, 19.14], [8.362, 4.651, 22.824], [1.361, 1.927, 23.005], [1.353, 9.898, 22.817], [4.484, 2.813, 19.796], [6.61, 9.939, 24.773], [3.124, 5.515, 20.795], [4.863, 9.9, 22.818], [10.112, 4.685, 24.782], [1.175, 9.567, 20.626], [3.107, 2.239, 24.831], [6.672, 5.863, 21.159], [5.507, 5.487, 18.884], [4.853, 4.649, 22.825], [4.857, 3.392, 24.406], [6.166, 2.338, 17.535], [6.608, 4.686, 24.775], [2.865, 7.182, 19.142], [5.299, 5.998, 16.861], [6.748, 7.252, 19.44], [8.023, 8.882, 18.904], [8.356, 7.176, 23.013], [10.109, 0.808, 23.298], [6.607, 2.245, 24.827], [1.358, 8.642, 24.402], [6.607, 0.81, 23.299], [3.11, 7.493, 24.833], [10.107, 9.937, 24.772], [8.359, 1.926, 23.011], [6.864, 10.334, 16.945], [4.95, 0.276, 19.129], [1.36, 3.391, 24.403], [1.358, 4.647, 22.822], [9.57, 3.905, 18.871], [1.004, 0.564, 19.07], [1.829, 7.02, 13.237], [9.186, 2.647, 15.978], [4.917, 0.009, 17.027], [1.237, 0.829, 15.623], [8.072, 9.013, 16.978], [5.526, 6.698, 10.801], [4.501, 4.273, 16.157], [5.567, 2.831, 15.852], [9.219, 4.971, 13.548], [8.464, 4.13, 15.294], [9.58, 7.428, 17.255], [4.693, 9.406, 15.235], [9.66, 8.566, 11.224], [9.699, 10.031, 16.602], [2.906, 8.448, 20.903], [1.599, 8.655, 18.688], [3.576, 6.751, 17.37], [3.034, 0.181, 14.895], [3.514, 8.266, 11.365], [6.643, 7.512, 17.316], [1.27, 9.98, 16.999], [7.113, 0.151, 12.619], [7.535, 8.689, 14.936], [9.845, 1.052, 15.114], [0.729, 5.588, 14.027], [8.565, 1.304, 13.497], [4.462, 1.444, 15.452], [5.427, 6.642, 14.876], [6.878, 3.254, 14.568], [5.836, 8.307, 14.356], [9.945, 5.768, 17.84]]}, "structure_after_r2SCAN": {"cell_angstrom": [10.5, 10.5, 30.0], "elements": "O O Si O O O O O O Si Si O Si Si Si O O O Si O O O Si O O O Si Si O O Si O O O Si O Si O O Si O O O O O Si O Si O Si Si O O Si Si Si O O O O O Si O O O O Si Si O O O O Hf Hf O Hf O O Hf O Hf O O Hf Hf O Hf O Hf O O O O O O Hf O O O O O Hf O Hf O O Hf Hf O O Hf O O O O O O O O O Hf O O O O Hf O O Hf Hf Hf O O Hf O Hf Hf O O O O O Hf O O O O O Mg O Nb O O Nb O Nb O O Mg O O O O Mg O O Nb Mg O Mg Mg O O O O Nb Nb", "tags": "100001000111110101000100000111101001000111011101100111001001000100101010111212121111222121222211111122111121212122212122121122121111222222221122111111111111111111111111111111111", "positions_angstrom": [[5.387, 4.337, 10.153], [2.27, 1.735, 8.357], [4.449, 5.534, 6.159], [8.019, 7.15, 5.167], [8.524, 3.012, 6.391], [0.765, 4.281, 10.27], [5.318, 6.712, 5.418], [0.569, 9.319, 8.607], [6.514, 10.289, 7.657], [2.873, 0.763, 9.486], [1.808, 7.864, 11.759], [5.704, 8.827, 9.638], [9.398, 1.507, 12.196], [1.468, 0.262, 11.972], [6.81, 8.898, 8.474], [8.507, 7.391, 11.917], [5.598, 1.404, 5.794], [8.361, 9.023, 9.16], [6.651, 0.181, 6.059], [6.735, 7.722, 7.364], [9.37, 0.597, 7.81], [0.398, 1.159, 12.741], [8.494, 4.187, 7.504], [1.124, 5.967, 8.282], [9.398, 8.479, 6.858], [2.342, 7.92, 7.136], [1.857, 1.486, 6.769], [9.741, 3.832, 10.12], [4.192, 0.996, 10.375], [1.678, 4.489, 13.1], [8.392, 5.822, 12.027], [7.057, 4.287, 8.204], [3.158, 2.854, 11.718], [2.818, 5.676, 6.065], [5.484, 4.293, 8.549], [10.041, 5.891, 15.783], [4.62, 2.615, 6.292], [8.17, 0.663, 5.622], [8.886, 5.684, 7.088], [4.866, 8.312, 10.953], [0.954, 7.057, 10.593], [6.889, 5.243, 12.227], [1.88, 10.378, 6.537], [0.842, 9.253, 11.855], [9.451, 2.492, 10.935], [1.463, 5.679, 9.883], [4.791, 5.529, 7.754], [2.876, 4.414, 12.096], [5.401, 9.176, 12.232], [1.972, 9.331, 7.77], [1.638, 6.504, 6.816], [8.864, 5.075, 10.64], [8.564, 10.679, 11.778], [5.468, 5.282, 11.496], [9.27, 1.555, 6.487], [6.573, 7.714, 5.745], [4.38, 4.861, 12.612], [0.367, 1.914, 6.21], [4.869, 4.063, 5.559], [5.408, 1.543, 12.713], [4.868, 2.918, 7.893], [9.285, 6.987, 6.205], [3.149, 9.836, 8.762], [2.913, 0.504, 12.715], [9.59, 3.572, 8.532], [6.321, 9.27, 5.272], [4.064, 1.546, 11.918], [9.541, 9.507, 8.114], [1.59, 0.731, 10.46], [3.066, 2.214, 5.972], [2.855, 5.341, 10.664], [0.346, 6.641, 5.814], [4.785, 5.509, 20.164], [8.231, 5.668, 20.217], [9.838, 1.616, 20.738], [2.815, 1.843, 22.826], [6.244, 1.58, 20.74], [8.065, 10.934, 22.347], [4.511, 10.492, 20.297], [6.314, 8.529, 24.36], [9.886, 3.006, 19.172], [8.081, 2.045, 18.906], [9.855, 6.819, 20.755], [6.159, 2.747, 19.044], [9.814, 7.09, 22.837], [2.811, 5.716, 24.311], [8.068, 4.426, 23.934], [0.843, 6.817, 18.48], [4.566, 9.677, 23.931], [6.364, 9.564, 20.534], [1.066, 8.206, 22.545], [4.563, 2.961, 22.54], [4.565, 8.208, 22.542], [2.813, 10.966, 24.294], [4.514, 9.057, 18.818], [8.089, 10.821, 20.231], [1.374, 3.916, 19.137], [9.772, 4.249, 20.747], [1.584, 9.72, 15.415], [9.681, 9.624, 20.319], [9.813, 8.528, 24.36], [2.815, 7.089, 22.837], [2.771, 1.526, 20.571], [0.862, 5.583, 20.208], [7.128, 5.824, 16.125], [6.587, 4.403, 20.086], [6.314, 7.093, 22.834], [2.736, 2.385, 18.788], [9.819, 3.276, 24.354], [2.749, 0.993, 17.256], [8.065, 9.68, 23.932], [8.082, 7.039, 18.68], [8.07, 5.685, 22.354], [1.069, 2.96, 22.535], [1.06, 10.932, 22.347], [4.174, 3.796, 19.342], [6.317, 10.972, 24.303], [2.835, 6.509, 20.333], [4.57, 10.933, 22.348], [9.82, 5.718, 24.312], [0.879, 10.539, 20.214], [2.815, 3.273, 24.36], [6.365, 6.881, 20.698], [5.201, 6.468, 18.479], [4.56, 5.682, 22.355], [4.564, 4.425, 23.936], [5.932, 3.354, 17.139], [6.315, 5.719, 24.305], [2.624, 8.099, 18.738], [4.955, 6.782, 16.447], [6.42, 8.22, 18.99], [7.691, 9.814, 18.442], [8.063, 8.209, 22.543], [9.817, 1.841, 22.827], [6.315, 3.279, 24.356], [1.065, 9.676, 23.932], [6.315, 1.843, 22.829], [2.817, 8.526, 24.363], [9.814, 10.97, 24.302], [8.066, 2.96, 22.541], [6.581, 11.284, 16.485], [4.712, 1.296, 18.709], [1.068, 4.425, 23.933], [1.065, 5.681, 22.352], [9.314, 4.946, 18.487], [0.718, 1.492, 18.651], [1.794, 7.231, 13.185], [8.943, 3.464, 16.106], [4.631, 0.592, 16.774], [1.026, 1.757, 15.568], [7.73, 9.905, 16.51], [5.284, 6.783, 10.983], [4.166, 5.055, 15.794], [5.225, 3.584, 15.463], [9.191, 5.293, 13.381], [8.224, 4.784, 15.121], [9.238, 8.321, 16.707], [4.296, 10.008, 15.084], [9.245, 8.954, 11.3], [9.399, 10.89, 16.323], [2.662, 9.438, 20.457], [1.224, 9.488, 18.328], [3.258, 7.585, 16.957], [2.708, 0.892, 14.743], [3.231, 8.384, 11.087], [6.292, 8.445, 16.729], [0.928, 10.708, 16.709], [7.113, 0.803, 13.106], [7.212, 9.745, 14.41], [9.671, 1.979, 15.149], [0.674, 5.856, 13.983], [8.628, 2.041, 13.506], [4.145, 2.14, 15.256], [5.208, 7.261, 14.45], [6.755, 3.762, 14.386], [5.473, 9.01, 14.139], [9.682, 6.727, 17.437]]}, "run_times": ["melt and quench of 2 cells with the learned potential PET-MAD, 64 runs (177 atoms): 2,523 to 6,088 s each on 4 vCPUs (AMD EPYC, Intel Xeon).", "r²SCAN relaxation, 128 runs (177 atoms): 108 to 919 s each on 16 vCPUs (AMD EPYC, Intel Xeon).", "HSE06 single point, 4 runs (177 atoms): 481 to 632 s each on 16 vCPUs (AMD EPYC)."]}